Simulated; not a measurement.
{"formula": "CrCo14Ni", "space_group": "P4/mmm", "property": "magnetocrystalline anisotropy and orbital moments", "method": {"name": "r²SCAN with spin–orbit coupling, in the projected form, by second variation, summed by tetrahedra, without the spins' canting", "program": "dft", "known_error": "On 20 ferromagnetic metals in our tests, given their measured structures and orders, it had the measured easy direction for 16 and the anisotropy constant within a factor of two for 10, but another order can reverse its sign. r²SCAN has no unique form for spins that can tilt. On 60 random magnets with small cells, in the DFT code but with smearing, older PAW data and coarser k-meshes, the spin–orbit part in its multicollinear form, which we trust less, differed from the projected form's by a median of 21%, and had the other sign for 6."}, "notes": ["The anisotropy field is 2K/M, the magnetic hardness is √(K/μ₀M²), and the bound on the energy product is for a coercivity as large as that field.", "The anisotropy is for 0 K, and includes the dipolar energy. We haven't tested the orbital moments against measurements.", "The remaining notes are on the crystal's structure and ground state.", "r²SCAN puts the magnetic metals Cr, Fe and Co too low in energy beside many of their compounds, so one that has been made can seem unstable, most of all where that element is among its competing phases.", "r²SCAN can give a metal moments that are too large, or that the real one lacks, and can choose the wrong order."], "values": {"anisotropy_constant_MJ_per_m3": 0.36, "anisotropy_energy_meV_per_magnetic_atom": 0.025, "easy_axis": "c", "direction_is_clear_of_the_k_point_error": true, "anisotropy_field_T": 0.6, "magnetic_hardness_parameter": 0.45, "bound_on_the_energy_product_kJ_per_m3": 435, "spin_magnetisation_T": 1.51, "orbital_moments_μB": {"spins along c": {"Cr": -0.006, "Co1": 0.081, "Co2": 0.078, "Co3": 0.077, "Co4": 0.074, "Co5": 0.075, "Ni": 0.051}, "spins along a": {"Cr": -0.001, "Co1": 0.075, "Co2": 0.073, "Co3": 0.073, "Co4": 0.074, "Co5": 0.074, "Ni": 0.047}}}, "structure": {"cell": {"a": 4.976, "c": 7.058}, "sites": [["Cr", "1a", 0, 0, 0], ["Co", "1b", 0, 0, 0.5], ["Co", "1d", 0.5, 0.5, 0.5], ["Co", "2e", 0, 0.5, 0.5], ["Co", "2f", 0, 0.5, 0], ["Co", "8r", 0.2521, 0.2521, 0.2529], ["Ni", "1c", 0.5, 0.5, 0]], "relaxed_in": "r²SCAN", "starting_structure": "a calculated one from the Alexandria database"}, "ground_state": {"method": "r²SCAN", "program": "dft", "energy_above_hull_meV_per_atom": 67, "magnetic_order": "ferrimagnetic"}, "notes_on_the_results": {"notes": ["In the calculated order, spins are parallel out to 2.47 Å, and opposed in all of the Co4–Cr pairs at 2.49 Å and in none of the Co4–Ni pairs at 2.49 Å. An element's sites are numbered as they come in the structure. The real crystal's pattern can be another.", "Spin–orbit coupling is added to the collinear state by second variation. In r²SCAN the spin moments within atomic spheres are Cr −2.81, Co1 1.99, Co2 1.96, Co3 1.92, Co4 1.80, Co5 1.87, Ni 0.81 μB. The magnetic atoms are taken to be those of Cr, Co1, Co2, Co3, Co4, Co5 and Ni.", "The easy axis is c. Spins at right angles to it, along a, cost 0.0247 meV per magnetic atom more, so K = 0.362 MJ/m³, to within about 0.022 from the k-points and how they are summed.", "In meV per magnetic atom, the energy along a less that along c is made of +0.0277 from spin–orbit coupling in second variation with smearing, +0.0019 from removing the smearing and −0.0049 from the dipolar fields between the atoms (without a sample's shape). Half the change in each element's spin–orbit energy is Cr +0.0003, Co +0.0294, Ni −0.0029. That splits what two elements cause together equally between them, and would add up to the first part if second order were exact.", "Orbital moments are means over a site's atoms, projected on orthogonalised (Löwdin) atomic orbitals, in second variation, and positive where parallel to the atom's spin.", "The dipolar part is summed over the spin density of the run without spin–orbit coupling. It leaves out each atom's field on itself, taking an atom to be all the points that lie nearest to it.", "In its projected form, r²SCAN sees the spin density only along the direction that is being tested, so a tilt of the spins away from that direction has no exchange field. Symmetry lets the spins cant when they lie along some of these directions. The projected form leaves out the energy of that canting, which can exceed the whole anisotropy, and reverse its sign.", "The finest k-mesh has 1,728 points. The directions' energies are summed on it by tetrahedra, which have no smearing but converge more slowly with the k-mesh. The density, the spin and orbital moments and the elements' shares have a Gaussian smearing of 0.1 eV. The PAW data and the cutoff, of 561 eV, are the defaults of the DFT code."]}, "run_times": {"this_property": ["r²SCAN single point (16 atoms, 216 k-points, spin-polarised): 69 s on 4 vCPUs (Intel Xeon).", "NumPy and SciPy, dipolar sum over the spin density: 12 s on 4 vCPUs (Intel Xeon).", "r²SCAN single point with force-theorem magnetic anisotropy, continued from the converged state (16 atoms, 216 k-points, 1,728-point k-mesh for the non-self-consistent bands, spin-polarised): 9.6 min on 4 vCPUs (Intel Xeon).", "Together these used 44 vCPU-minutes."]}}